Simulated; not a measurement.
{"title": "The resistivity that Al3Li's own point defects add", "method": "Plane-wave PAW DFT, at 570 eV with a Fermi–Dirac smearing of 0.1 eV. In a small cell of 64 sites, r²SCAN relaxed each defect from one or more shaken starts with no symmetry, and the lowest end was searched for lower electronic and magnetic states in each functional but LAK, which is run without spin, and only where r²SCAN finds no moment. A moment that gains under 0.01 eV is dropped. That form, and up to two within 0.2 eV of it, were then relaxed with their symmetry held in a large cell of 216 sites at the crystal's own lattice, which chose between them. The resistivity is that of a lone defect in the infinite metal, to all orders in the large cell's self-consistent potential (on 4×4×4 k-points), and is averaged over its equivalent sites and orientations. One at.% is one defect for each 100 of the crystal's atoms. For each self-interstitial (Al and Li), one further start was the lowest form of our separate search, in which a learned potential proposed forms and DFT relaxed them. Its end was ranked in the large cell too, and is taken if it's lower by about 0.02 eV or more. PBEsol, RPBE and LAK take the same structure, scaled to their own volume of the crystal. It's the cold, dilute limit, with no phonons, clusters or Kondo effect, and with no spin–orbit coupling unless that is named.", "our tests": "In our r²SCAN tests on about ten symmetric defects in six good metals, a denser mesh or a smearing of 0.04 eV changed the resistivity by at most 2%, and a cell of half the size by at most 4% (or 5% for one very weak scatterer). On 28 impurities' places, about twice as many fresh starts of the same kinds found nothing lower by more than about 0.01 eV, but other kinds of start often did. The functionals' spread is no bound on the error.", "lab check": "This method passed its lab check on elemental metals. The main method differed from the measured residual resistivities of 67 solutes and vacancies, in 12 elemental metals, by 30% on average, where our limit for passing is 35%. The 6 vacancies were off by a factor of 1.6 on average (5 too high), and the 12 solutes in cobalt by a factor of 1.6 on average (11 too low). The worst was a magnetic solute, too low by a factor of 4.9 in r²SCAN, but within a quarter in three other functionals. The main method differed from 6 less certain values, among them Ru's only two, by a factor of 2.3 on average. We found no measurement for Rh, Ir or a compound.", "host": {"formula": "Al3Li", "structure": "L12", "space group": "Pm-3m (221)", "a, b and c in r²SCAN, Å": [4.001, 4.001, 4.001]}, "defects": [{"defect": "Li between the sites", "the added resistivity in the dilute limit, in µΩ·cm per at.%, as a mean over directions": {"r²SCAN": 2.37, "PBEsol": 2.3, "RPBE": 2.2, "LAK": 2.57}, "the methods' range, as % of their mean": 16, "that resistivity from the small cell, in r²SCAN": {"relaxed": 2.21}, "the relaxed defect, in r²SCAN": {"nearest atoms' distances from it, Å (and those of their sites in the perfect crystal)": ["1 Li at 1.97 (0.99)", "4 Al at 2.43 (2.24)"], "largest move of a host atom, Å": 0.99, "swelling of the crystal at a fixed number of sites, Å³, from the stress": 16.5, "Bader charge, e": 0.79, "host atoms' median Bader charges, e": {"Li": 0.85, "Al": -0.29}}, "search": {"starts": 5, "of which ended in this form": 4, "next lowest ends, in r²SCAN": [{"eV higher, in the small cell": 0.26, "nearest atoms": {"Al": 6}, "shortest distance, Å": 2.27}]}, "doubts": ["Some of these results are doubtful; see the notes after them."], "notes_on_the_results": {"doubts": ["A host atom has moved 0.99 Å from its site, so the name says only how the defect began, and the method is less reliable for it."]}}, {"defect": "Al as an extra atom that has pushed Li off its site", "the added resistivity in the dilute limit, in µΩ·cm per at.%, as a mean over directions": {"r²SCAN": 4.26, "PBEsol": 4.13, "RPBE": 4.03, "LAK": 4.53}, "the methods' range, as % of their mean": 12, "that resistivity from the small cell, in r²SCAN": {"relaxed": 4.16}, "the relaxed defect, in r²SCAN": {"nearest atoms' distances from it, Å (and those of their sites in the perfect crystal)": ["1 Li at 2.83 (0.08)", "4 Al at 2.84 (2.78)", "4 Al at 2.87 (2.88)", "4 Al at 2.88 (2.83)"], "largest move of a host atom, Å": 2.91, "swelling of the crystal at a fixed number of sites, Å³, from the stress": 16.6, "Bader charge, e": 0.14, "host atoms' median Bader charges, e": {"Li": 0.85, "Al": -0.28}}, "search": {"starts": 5, "of which ended in this form": 1, "next lowest ends, in r²SCAN": [{"eV higher, in the large cell": 0.39, "nearest atoms": {"Li": 1, "Al": 4}, "shortest distance, Å": 2.25}, {"eV higher, in the small cell": 0.7, "nearest atoms": {"Al": 6}, "shortest distance, Å": 2.45}]}, "doubts": ["Some of these results are doubtful; see the notes after them."], "notes_on_the_results": {"doubts": ["A host atom has moved 2.91 Å from its site, so the method is less reliable for it."]}}, {"defect": "a vacancy on the Li site", "the added resistivity in the dilute limit, in µΩ·cm per at.%, as a mean over directions": {"r²SCAN": 0.288, "PBEsol": 0.288, "RPBE": 0.279, "LAK": 0.292}, "the methods' range, as % of their mean": 5, "that resistivity from the small cell, in r²SCAN": {"relaxed": 0.306, "with the host's atoms left on their sites": 0.406}, "the relaxed defect, in r²SCAN": {"nearest atoms' distances from the empty site, Å (and those of their sites in the perfect crystal)": ["12 Al at 2.79 (2.83)"], "largest move of a host atom, Å": 0.04, "swelling of the crystal at a fixed number of sites, Å³, from the stress": -5.2}, "search": {"starts": 1}}, {"defect": "a vacancy on the Al site", "the added resistivity in the dilute limit, in µΩ·cm per at.%, as a mean over directions": {"r²SCAN": 6.41, "PBEsol": 5.99, "RPBE": 6.04, "LAK": 6.75}, "the methods' range, as % of their mean": 12, "that resistivity from the small cell, in r²SCAN": {"relaxed": 6.43, "with the host's atoms left on their sites": 6.32}, "the relaxed defect, in r²SCAN": {"nearest atoms' distances from the empty site, Å (and those of their sites in the perfect crystal)": ["4 Li at 2.75 (2.83)", "8 Al at 2.85 (2.83)"], "largest move of a host atom, Å": 0.08, "swelling of the crystal at a fixed number of sites, Å³, from the stress": -3.1}, "search": {"starts": 1}}, {"defect": "Li on the Al site", "the added resistivity in the dilute limit, in µΩ·cm per at.%, as a mean over directions": {"r²SCAN": 3.09, "PBEsol": 2.9, "RPBE": 2.94, "LAK": 3.17}, "the methods' range, as % of their mean": 9, "that resistivity from the small cell, in r²SCAN": {"relaxed": 3.03, "with the host's atoms left on their sites": 2.87}, "the relaxed defect, in r²SCAN": {"nearest atoms' distances from it, Å (and those of their sites in the perfect crystal)": ["4 Li at 2.82 (2.83)", "8 Al at 2.85 (2.83)"], "largest move of a host atom, Å": 0.03, "swelling of the crystal at a fixed number of sites, Å³, from the stress": 1.0, "Bader charge, e": 0.84, "host atoms' median Bader charges, e": {"Li": 0.85, "Al": -0.28}}, "search": {"starts": 1}}, {"defect": "Al on the Li site", "the added resistivity in the dilute limit, in µΩ·cm per at.%, as a mean over directions": {"r²SCAN": 1.78, "PBEsol": 1.72, "RPBE": 1.71, "LAK": 1.82}, "the methods' range, as % of their mean": 6, "that resistivity from the small cell, in r²SCAN": {"relaxed": 1.81, "with the host's atoms left on their sites": 1.82}, "the relaxed defect, in r²SCAN": {"nearest atoms' distances from it, Å (and those of their sites in the perfect crystal)": ["12 Al at 2.83 (2.83)"], "largest move of a host atom, Å": 0.01, "swelling of the crystal at a fixed number of sites, Å³, from the stress": 0.6, "Bader charge, e": 0.15, "host atoms' median Bader charges, e": {"Li": 0.85, "Al": -0.28}}, "search": {"starts": 1}}], "off its composition": {"about": "The host's chemical potentials are those of dilute vacancies and antisites (and of any self-interstitials that were calculated) at a low temperature. An excess is held by the commonest of them, as long as that has under 2% of its sites at 400 °C. Near that limit, or near a switch, several defects share it. In our tests the given value was then up to 45% off at that limit, and up to severalfold or more at a switch. No second phase is allowed for, so a real compound may not get that far off its composition. In PBEsol and RPBE one defect would take over 2% of its sites at 400 °C even at the exact composition, so the dilute model is doubtful.", "energies of formation at the exact composition, eV": {"Li between the sites": {"r²SCAN": 2.14, "PBEsol": 1.98, "RPBE": 2.0}, "Al as an extra atom that has pushed Li off its site": {"r²SCAN": 2.36, "PBEsol": 2.18, "RPBE": 2.2}, "a vacancy on the Li site": {"r²SCAN": 0.62, "PBEsol": 0.66, "RPBE": 0.56}, "a vacancy on the Al site": {"r²SCAN": 0.88, "PBEsol": 0.94, "RPBE": 0.84}, "Li on the Al site": {"r²SCAN": 0.25, "PBEsol": 0.23, "RPBE": 0.23}, "Al on the Li site": {"r²SCAN": 0.25, "PBEsol": 0.23, "RPBE": 0.23}}, "an excess of Al": {"is held by": {"r²SCAN": "Al on the Li site", "PBEsol": "Al on the Li site", "RPBE": "Al on the Li site"}, "added resistivity in the dilute limit, µΩ·cm for each at.% more Al": {"r²SCAN": 1.78, "PBEsol": 1.72, "RPBE": 1.71}}, "an excess of Li": {"is held by": {"r²SCAN": "Li on the Al site", "PBEsol": "Li on the Al site", "RPBE": "Li on the Al site"}, "added resistivity in the dilute limit, µΩ·cm for each at.% more Li": {"r²SCAN": 3.09, "PBEsol": 2.9, "RPBE": 2.94}}}, "series": ["The resistivity of compounds for wiring that are off their composition", "The resistivity of self-interstitials in conductors for wiring", "The resistivity of vacancies in conductors for wiring", "The resistivity of antisites in conductors for wiring"], "structures, in r²SCAN": {"crystal": {"primitive vectors, Å": [[4.001, 0.0, 0.0], [0.0, 4.001, 0.0], [0.0, 0.0, 4.001]], "atoms, Å": ["Li 0 0 0", "Al 2.0005 2.0005 0", "Al 2.0005 0 2.0005", "Al 0 2.0005 2.0005"], "supercell, in primitive vectors": [[3, 0, 3], [0, 3, 3], [-3, 0, 3]]}, "Li between the sites": {"place in the crystal, Å": [0.0, 0.0, 3.014], "nearest atoms, from there": ["Li 0 0 0", "Li 0 0 1.973", "Al 2.151 0 -1.134", "Al 0 2.151 -1.134", "Al 0 -2.151 -1.134", "Al -2.151 0 -1.134", "Al -1.927 1.927 0.986", "Al -1.927 -1.927 0.986", "Al 1.927 1.927 0.986", "Al 1.927 -1.927 0.986", "Li 0 0 -2.972", "Al -2.151 0 3.106", "Al 2.151 0 3.106", "Al 0 2.151 3.106", "Al 0 -2.151 3.106", "Li -4.016 0 0.986", "Li 0 4.016 0.986", "Li 0 -4.016 0.986", "Li 4.016 0 0.986", "Al -2.029 -2.029 -3.052", "Al 2.029 2.029 -3.052", "Al 2.029 -2.029 -3.052", "Al -2.029 2.029 -3.052"]}, "Al as an extra atom that has pushed Li off its site": {"place in the crystal, Å": [-0.077, 0.0, 0.0], "nearest atoms, from there": ["Al 0 0 0", "Li -2.83 0 0", "Al -1.803 -2.192 0", "Al -1.803 0 -2.192", "Al -1.803 2.192 0", "Al -1.803 0 2.192", "Al 2.068 1.996 0", "Al 2.068 0 1.996", "Al 2.068 0 -1.996", "Al 2.068 -1.996 0", "Al 0.113 2.032 2.032", "Al 0.113 2.032 -2.032", "Al 0.113 -2.032 -2.032", "Al 0.113 -2.032 2.032", "Li 0.129 0 4.057", "Li 0.129 0 -4.057", "Li 0.129 4.057 0", "Li 0.129 -4.057 0", "Li 4.08 0 0", "Al -3.912 -1.927 1.927", "Al -3.912 1.927 -1.927", "Al -3.912 1.927 1.927", "Al -3.912 -1.927 -1.927", "Li -4.824 0 0"]}, "a vacancy on the Li site": {"place in the crystal, Å": [0.0, 0.0, 0.0], "nearest atoms, from there": ["Al -1.972 -1.972 0", "Al 1.972 1.972 0", "Al 1.972 0 1.972", "Al 0 1.972 1.972", "Al 1.972 0 -1.972", "Al 0 1.972 -1.972", "Al 0 -1.972 -1.972", "Al 1.972 -1.972 0", "Al 0 -1.972 1.972", "Al -1.972 0 -1.972", "Al -1.972 1.972 0", "Al -1.972 0 1.972", "Li 3.992 0 0", "Li 0 0 3.992", "Li 0 0 -3.992", "Li 0 3.992 0", "Li 0 -3.992 0", "Li -3.992 0 0"]}, "a vacancy on the Al site": {"place in the crystal, Å": [2.0, 2.0, 0.0], "nearest atoms, from there": ["Li 1.945 -1.945 0", "Li 1.945 1.945 0", "Li -1.945 -1.945 0", "Li -1.945 1.945 0", "Al 1.988 0 -2.042", "Al 1.988 0 2.042", "Al 0 -1.988 2.042", "Al -1.988 0 2.042", "Al 0 -1.988 -2.042", "Al -1.988 0 -2.042", "Al 0 1.988 -2.042", "Al 0 1.988 2.042", "Al 3.962 0 0", "Al 0 3.962 0", "Al 0 -3.962 0", "Al -3.962 0 0", "Al 0 0 4.028", "Al 0 0 -4.028"]}, "Li on the Al site": {"place in the crystal, Å": [2.0, 2.0, 0.0], "nearest atoms, from there": ["Li 0 0 0", "Li 1.992 -1.992 0", "Li 1.992 1.992 0", "Li -1.992 -1.992 0", "Li -1.992 1.992 0", "Al 1.994 0 -2.033", "Al 1.994 0 2.033", "Al 0 -1.994 2.033", "Al -1.994 0 2.033", "Al 0 -1.994 -2.033", "Al -1.994 0 -2.033", "Al 0 1.994 -2.033", "Al 0 1.994 2.033", "Al 3.975 0 0", "Al 0 3.975 0", "Al 0 -3.975 0", "Al -3.975 0 0", "Al 0 0 4.033", "Al 0 0 -4.033"]}, "Al on the Li site": {"place in the crystal, Å": [0.0, 0.0, 0.0], "nearest atoms, from there": ["Al 0 0 0", "Al -2.003 -2.003 0", "Al 2.003 2.003 0", "Al 2.003 0 2.003", "Al 0 2.003 2.003", "Al 2.003 0 -2.003", "Al 0 2.003 -2.003", "Al 0 -2.003 -2.003", "Al 2.003 -2.003 0", "Al 0 -2.003 2.003", "Al -2.003 0 -2.003", "Al -2.003 2.003 0", "Al -2.003 0 2.003", "Li 4.009 0 0", "Li 0 0 4.009", "Li 0 0 -4.009", "Li 0 4.009 0", "Li 0 -4.009 0", "Li -4.009 0 0"]}}, "run_times": ["r²SCAN relaxation of the perfect crystal (4 atoms): 8 s on 8 vCPUs (AMD EPYC).", "r²SCAN relaxations from several starts, without symmetry, in the DFT code, 8 runs (63 to 65 atoms): 105 to 333 s each on 16 vCPUs (AMD EPYC, Intel Xeon).", "r²SCAN search for lower electronic states in the DFT code, 6 runs (63 to 65 atoms): 47 to 105 s each on 16 vCPUs (AMD EPYC).", "PBEsol stresses of the perfect crystal, for its volume, in the DFT code (4 atoms): 7 s on 8 vCPUs (Intel Xeon).", "PBEsol search for lower electronic states in the DFT code, 6 runs (63 to 65 atoms): 33 to 58 s each on 16 vCPUs (AMD EPYC).", "RPBE stresses of the perfect crystal, for its volume, in the DFT code (4 atoms): 6 s on 8 vCPUs (Intel Xeon).", "RPBE search for lower electronic states in the DFT code, 6 runs (63 to 65 atoms): 36 to 91 s each on 16 vCPUs (AMD EPYC, Intel Xeon).", "r²SCAN relaxation, 7 runs (215 to 217 atoms): 40 to 394 s each on 16 vCPUs (AMD EPYC, Intel Xeon).", "r²SCAN residual resistivity in the DFT code, 16 runs (63 to 217 atoms): 30 to 523 s each on 16 vCPUs (AMD EPYC, Intel Xeon).", "PBEsol residual resistivity in the DFT code, 6 runs (215 to 217 atoms): 141 to 298 s each on 16 vCPUs (AMD EPYC, Intel Xeon).", "RPBE residual resistivity in the DFT code, 6 runs (215 to 217 atoms): 150 to 320 s each on 16 vCPUs (AMD EPYC).", "LAK stresses of the perfect crystal, for its volume, in the DFT code (4 atoms): 9 s on 8 vCPUs (Intel Xeon).", "LAK residual resistivity in the DFT code, 6 runs (215 to 217 atoms): 155 to 311 s each on 16 vCPUs (AMD EPYC).", "r²SCAN single point on the perfect supercell in the DFT code, 2 runs (64 to 216 atoms): 6 to 25 s each on 16 vCPUs (AMD EPYC).", "PBEsol single point on the perfect supercell in the DFT code (216 atoms): 20 s on 16 vCPUs (AMD EPYC).", "RPBE single point on the perfect supercell in the DFT code (216 atoms): 22 s on 16 vCPUs (AMD EPYC).", "r²SCAN stresses of the perfect crystal, for its volume, in the DFT code (4 atoms): 8 s on 8 vCPUs (Intel Xeon)."]}